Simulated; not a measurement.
{"material": "amorphous Si₀.₇Hf₀.₃O₂ on Si", "family": "amorphous insulators on silicon, germanium and other cubic channels", "design": {"channel": "Si", "host": "Si", "guest": "Hf", "share": 0.3, "nitrogen": 0}, "what": "one cell of amorphous Si₀.₇Hf₀.₃O₂", "formula": "Hf11O74Si26", "method": "Quenched from the melt with the learned potential PET-MAD, which also gave the vibrations, and relaxed with its cell in r²SCAN (our DFT code). The gap with vibrations is from one snapshot, so its difference from the gap at rest is noisy. A gap is at Γ. It passes over one filled level for every 20 anions, and up to as many empty ones that are spread over fewer than ten atoms. The optical permittivity is from r²SCAN in VASP.", "check_against_measurements": {"summary": "This method failed its check, against internal photoemission from one group on 12 channels and photoemission from seven groups on silicon. Between channels, a change in the insulator's conduction edge over the channel's valence edge was 0.68 eV off (root mean square), where 0.5 was allowed and predicting no change gives 0.70. A change of insulator was 0.69 eV off for electrons, against 0.64, and 0.87 for holes, against 0.92. Without silica, both were about twice as far off as predicting no change. Against internal photoemission, the conduction edges of insulators other than silica lay 0.5 eV too low on silicon, on average, and 0.5 eV too high on germanium. Barriers for holes were 0.7 eV too high on average, and Al₂O₃'s and HfO₂'s on silicon 0.9 to 2.3 eV too high. Nine of the alloy channels weren't compared, SiGe among them. The channel's gap, which the barrier for electrons subtracts, is unchecked, as are the density, the permittivity and the bonds.", "properties": {}}, "caveats": ["By our own rule, a cell is partly crystallised if its cations' strongest Bragg peak is over half a perfect crystal's. Glassy ones have 0.15 to 0.4 of it, and some lie between.", "The hybrid's gaps of these glasses can miss those of real films by about 2 eV either way. Silica's is 9.9 eV against a measured 8.9 (Afanas'ev and Stesmans, 2000)."], "quench_ps": 13.8, "partly_crystallised": false, "density_g_cm3": 3.359, "optical_permittivity_zz": 2.321, "gap_ev": {"r2scan": 5.598, "hse06": 6.633, "dielectric_dependent_pbe0": 9.173, "dielectric_dependent_pbe0_with_vibrations": 8.801}, "cations": {"Hf": {"anions_around": 4.727, "median_bond_angstrom": 1.95}, "Si": {"anions_around": 4.0, "median_bond_angstrom": 1.623}}, "largest_force_left_ev_angstrom": 0.051, "structure_from_learned_potential": {"lattice_angstrom": [[12.277, 0.0, 0.0], [0.0, 12.277, 0.0], [0.0, 0.0, 12.277]], "sites_fractional": [["O", 0.7848, 0.1081, 0.2264], ["O", 0.2598, 0.3273, 0.5001], ["O", 0.6154, 0.0623, 0.4188], ["O", 0.311, 0.618, 0.6013], ["Si", 0.8871, 0.0733, 0.3065], ["Si", 0.4821, 0.0628, 0.4248], ["Hf", 0.8155, 0.7989, 0.3412], ["Si", 0.6993, 0.7113, 0.1468], ["O", 0.4391, 0.0601, 0.2986], ["O", 0.4216, 0.7316, 0.8119], ["O", 0.7066, 0.8449, 0.1648], ["Si", 0.307, 0.9486, 0.5345], ["O", 0.6711, 0.8363, 0.6913], ["O", 0.788, 0.8955, 0.9399], ["O", 0.0672, 0.2216, 0.4708], ["Si", 0.9637, 0.3801, 0.6635], ["Hf", 0.3022, 0.4291, 0.3824], ["O", 0.9424, 0.7636, 0.9919], ["O", 0.2575, 0.3169, 0.0999], ["Hf", 0.281, 0.1273, 0.738], ["O", 0.9987, 0.1637, 0.9123], ["Si", 0.8666, 0.658, 0.9676], ["O", 0.4481, 0.1728, 0.4879], ["Si", 0.8008, 0.5596, 0.7458], ["O", 0.4244, 0.2346, 0.7002], ["O", 0.7105, 0.4841, 0.808], ["Si", 0.3248, 0.2684, 0.2015], ["O", 0.5747, 0.663, 0.1528], ["O", 0.153, 0.5292, 0.051], ["O", 0.997, 0.4656, 0.1858], ["O", 0.0814, 0.393, 0.602], ["O", 0.7445, 0.6179, 0.6436], ["O", 0.7596, 0.0624, 0.772], ["Si", 0.0291, 0.4555, 0.3124], ["O", 0.143, 0.7234, 0.3407], ["O", 0.0193, 0.3655, 0.9933], ["O", 0.7442, 0.2784, 0.8359], ["O", 0.5118, 0.6564, 0.5383], ["O", 0.9864, 0.3229, 0.7788], ["Si", 0.0811, 0.0613, 0.9336], ["Si", 0.7124, 0.1525, 0.8561], ["Si", 0.4072, 0.5837, 0.5163], ["O", 0.894, 0.9548, 0.1049], ["O", 0.9446, 0.7544, 0.422], ["O", 0.7759, 0.6719, 0.2464], ["O", 0.5364, 0.9177, 0.869], ["O", 0.8579, 0.1729, 0.4049], ["O", 0.2363, 0.6571, 0.906], ["Si", 0.4527, 0.7037, 0.1209], ["O", 0.1498, 0.0923, 0.0442], ["Si", 0.6547, 0.3672, 0.7919], ["Si", 0.2243, 0.7182, 0.5976], ["O", 0.5697, 0.0289, 0.1243], ["O", 0.3956, 0.7658, 0.2219], ["O", 0.1813, 0.0633, 0.8458], ["O", 0.8425, 0.6458, 0.8371], ["O", 0.4745, 0.7879, 0.0211], ["Si", 0.052, 0.6803, 0.4246], ["Hf", 0.6871, 0.9266, 0.816], ["O", 0.5387, 0.3444, 0.8594], ["Si", 0.0303, 0.4797, 0.0591], ["Si", 0.9139, 0.8919, 0.9924], ["Hf", 0.6821, 0.1909, 0.3565], ["O", 0.2458, 0.2015, 0.2816], ["O", 0.6199, 0.3448, 0.668], ["O", 0.2743, 0.8205, 0.5296], ["Si", 0.4446, 0.8318, 0.9017], ["O", 0.8961, 0.307, 0.5724], ["O", 0.3483, 0.5836, 0.3975], ["O", 0.9483, 0.3615, 0.3627], ["Si", 0.4845, 0.2295, 0.8193], ["Hf", 0.2596, 0.198, 0.9946], ["O", 0.0112, 0.0965, 0.2811], ["O", 0.3906, 0.3564, 0.2714], ["Hf", 0.7317, 0.0005, 0.1013], ["O", 0.3632, 0.6111, 0.0782], ["O", 0.3984, 0.1766, 0.1292], ["O", 0.5801, 0.21, 0.237], ["Si", 0.9425, 0.2678, 0.4541], ["Hf", 0.6491, 0.7258, 0.5806], ["O", 0.9005, 0.4905, 0.6924], ["Hf", 0.2393, 0.7962, 0.2387], ["Si", 0.2876, 0.7499, 0.8288], ["Si", 0.044, 0.2868, 0.8907], ["O", 0.0094, 0.5605, 0.3885], ["O", 0.2072, 0.95, 0.2398], ["O", 0.5812, 0.1413, 0.8251], ["O", 0.7049, 0.7886, 0.4498], ["Hf", 0.5089, 0.3082, 0.5569], ["O", 0.8591, 0.9551, 0.3488], ["O", 0.7511, 0.6703, 0.0309], ["Si", 0.1503, 0.2879, 0.5563], ["O", 0.1772, 0.28, 0.8827], ["O", 0.1575, 0.4292, 0.3197], ["O", 0.3132, 0.8654, 0.8958], ["O", 0.1096, 0.68, 0.5453], ["Hf", 0.1646, 0.0739, 0.3249], ["O", 0.2112, 0.7582, 0.7229], ["O", 0.6306, 0.3043, 0.4508], ["O", 0.0117, 0.9507, 0.9255], ["O", 0.4291, 0.9565, 0.4822], ["Si", 0.501, 0.1135, 0.1932], ["O", 0.9382, 0.5557, 0.005], ["O", 0.3808, 0.175, 0.884], ["Si", 0.2365, 0.6304, 0.0355], ["O", 0.3143, 0.9967, 0.657], ["O", 0.4345, 0.4508, 0.522], ["O", 0.1762, 0.2036, 0.6519], ["O", 0.7288, 0.1069, 0.9777], ["O", 0.1905, 0.7345, 0.1021], ["O", 0.2192, 0.0185, 0.4654]]}, "structure_after_r2scan": {"lattice_angstrom": [[12.183, -0.495, -0.285], [-0.495, 12.412, -0.26], [-0.285, -0.26, 12.708]], "sites_fractional": [["O", 0.7754, 0.0972, 0.2458], ["O", 0.2627, 0.3476, 0.5202], ["O", 0.6083, 0.0793, 0.4283], ["O", 0.3317, 0.6237, 0.5849], ["Si", 0.8738, 0.0669, 0.3279], ["Si", 0.474, 0.0766, 0.4312], ["Hf", 0.8472, 0.7933, 0.353], ["Si", 0.6873, 0.7268, 0.1227], ["O", 0.4294, 0.0714, 0.3071], ["O", 0.4043, 0.6905, 0.8055], ["O", 0.6724, 0.8524, 0.1015], ["Si", 0.2998, 0.9518, 0.5336], ["O", 0.7078, 0.8456, 0.6635], ["O", 0.814, 0.8779, 0.8951], ["O", 0.0664, 0.24, 0.4854], ["Si", 0.968, 0.3866, 0.6717], ["Hf", 0.3069, 0.427, 0.3951], ["O", 0.9395, 0.7796, 0.0249], ["O", 0.263, 0.3292, 0.1242], ["Hf", 0.2753, 0.1341, 0.7379], ["O", 0.9842, 0.1633, 0.909], ["Si", 0.8748, 0.6632, 0.9928], ["O", 0.4442, 0.1846, 0.4949], ["Si", 0.8267, 0.5553, 0.7744], ["O", 0.4234, 0.242, 0.7055], ["O", 0.7461, 0.4699, 0.8337], ["Si", 0.3189, 0.2623, 0.2162], ["O", 0.5649, 0.6635, 0.1313], ["O", 0.1401, 0.5155, 0.0408], ["O", 0.0042, 0.4268, 0.1782], ["O", 0.0925, 0.4018, 0.6296], ["O", 0.7544, 0.6134, 0.6888], ["O", 0.7182, 0.0682, 0.7658], ["Si", 0.0317, 0.4455, 0.3031], ["O", 0.1875, 0.7, 0.3165], ["O", 0.971, 0.3752, 0.9754], ["O", 0.7347, 0.2649, 0.8644], ["O", 0.5426, 0.6634, 0.5437], ["O", 0.9682, 0.3105, 0.7714], ["Si", 0.0762, 0.0753, 0.929], ["Si", 0.6811, 0.1413, 0.8636], ["Si", 0.4344, 0.5849, 0.5192], ["O", 0.8703, 0.9716, 0.0857], ["O", 0.0029, 0.7717, 0.3754], ["O", 0.7644, 0.7251, 0.2303], ["O", 0.544, 0.8766, 0.8338], ["O", 0.8585, 0.1736, 0.4175], ["O", 0.21, 0.6412, 0.8921], ["Si", 0.4464, 0.7054, 0.0958], ["O", 0.1511, 0.1203, 0.0344], ["Si", 0.6698, 0.3605, 0.8106], ["Si", 0.2351, 0.706, 0.5818], ["O", 0.5548, 0.0414, 0.1372], ["O", 0.3978, 0.7768, 0.1897], ["O", 0.1666, 0.0813, 0.838], ["O", 0.8805, 0.6386, 0.8664], ["O", 0.4697, 0.7808, 0.9973], ["Si", 0.0831, 0.6747, 0.3872], ["Hf", 0.6973, 0.9166, 0.7991], ["O", 0.548, 0.3584, 0.8648], ["Si", 0.0135, 0.4724, 0.0608], ["Si", 0.9095, 0.899, 0.9891], ["Hf", 0.6848, 0.204, 0.3728], ["O", 0.2296, 0.1911, 0.2792], ["O", 0.6368, 0.3359, 0.6874], ["O", 0.2759, 0.8226, 0.5395], ["Si", 0.4432, 0.804, 0.8763], ["O", 0.8975, 0.3282, 0.5677], ["O", 0.3836, 0.5724, 0.3988], ["O", 0.9482, 0.3604, 0.3641], ["Si", 0.4756, 0.2477, 0.8265], ["Hf", 0.25, 0.2399, 0.9954], ["O", 0.0002, 0.0764, 0.302], ["O", 0.3899, 0.342, 0.3005], ["Hf", 0.7117, 0.0078, 0.1064], ["O", 0.3495, 0.6092, 0.0568], ["O", 0.3932, 0.1831, 0.1442], ["O", 0.5836, 0.219, 0.2543], ["Si", 0.9454, 0.279, 0.4602], ["Hf", 0.6942, 0.7082, 0.5892], ["O", 0.9201, 0.4977, 0.7096], ["Hf", 0.2428, 0.7953, 0.2103], ["Si", 0.2738, 0.7193, 0.8122], ["Si", 0.0158, 0.2909, 0.8893], ["O", 0.008, 0.5659, 0.3449], ["O", 0.1938, 0.9403, 0.2256], ["O", 0.5479, 0.1472, 0.8472], ["O", 0.7825, 0.7243, 0.4685], ["Hf", 0.5201, 0.3159, 0.5716], ["O", 0.8385, 0.9505, 0.372], ["O", 0.7484, 0.6659, 0.028], ["Si", 0.1545, 0.3036, 0.5743], ["O", 0.15, 0.3095, 0.9025], ["O", 0.159, 0.4298, 0.332], ["O", 0.3152, 0.8422, 0.8632], ["O", 0.1286, 0.659, 0.5078], ["Hf", 0.1585, 0.055, 0.3197], ["O", 0.2011, 0.718, 0.7034], ["O", 0.639, 0.3118, 0.47], ["O", 0.0187, 0.9566, 0.9388], ["O", 0.4209, 0.9701, 0.4848], ["Si", 0.4931, 0.1239, 0.2067], ["O", 0.9344, 0.5699, 0.0528], ["O", 0.3613, 0.2158, 0.8845], ["Si", 0.2206, 0.6211, 0.0176], ["O", 0.301, 0.0095, 0.6501], ["O", 0.457, 0.4569, 0.5397], ["O", 0.1793, 0.2161, 0.6591], ["O", 0.7034, 0.0739, 0.967], ["O", 0.1803, 0.7254, 0.081], ["O", 0.2108, 0.0039, 0.4559]]}, "run_times": ["r²SCAN and HSE06 on the channel's crystal in our DFT code (8 atoms): 26 s on 16 vCPUs (Intel Xeon).", "melt, quench and vibrations of the glass with PET-MAD, 6 runs (111 atoms): 2,100 to 2,562 s each on 4 vCPUs (AMD EPYC).", "r²SCAN relaxation of the glass in our DFT code, 6 runs (111 atoms): 136 to 384 s each on 16 vCPUs (AMD EPYC, Intel Xeon).", "levels of the glass in our DFT code, once with HSE06 and twice with dielectric-dependent PBE0, 6 runs (111 atoms): 381 to 595 s each on 16 vCPUs (AMD EPYC, Intel Xeon).", "melt and quench of the insulator on the channel with PET-MAD, 10 runs (224 atoms): 524 to 1,527 s each on 16 vCPUs (AMD EPYC, Intel Xeon).", "r²SCAN relaxation of the stack in our DFT code, 10 runs (224 atoms): 107 to 235 s each on 16 vCPUs (AMD EPYC, Intel Xeon)."]}